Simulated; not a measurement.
{"formula": "Sc12MgAl3", "space_group": "P4/mmm", "property": "a calculation that gave no result", "of": {"calculation": "magnetocrystalline anisotropy", "settings": {"functional": "r2SCAN", "self-consistent": false}}, "method": {"name": "magnetocrystalline anisotropy, for the crystal as relaxed in r²SCAN", "program": "dft"}, "notes": ["The remaining notes are on the crystal's structure and ground state.", "r²SCAN can give a metal moments that are too large, or that the real one lacks, and can choose the wrong order."], "caution": "The crystal's structure or ground state is in some doubt; see the notes after the results.", "structure": {"cell": {"a": 4.467, "c": 18.04}, "sites": [["Sc", "1a", 0, 0, 0], ["Sc", "1b", 0, 0, 0.5], ["Sc", "2g", 0, 0, 0.2548], ["Sc", "4i", 0, 0.5, 0.1339], ["Sc", "4i", 0, 0.5, 0.3777], ["Mg", "1c", 0.5, 0.5, 0], ["Al", "1d", 0.5, 0.5, 0.5], ["Al", "2h", 0.5, 0.5, 0.2542]], "relaxed_in": "r²SCAN", "starting_structure": "a calculated one from the Alexandria database"}, "ground_state": {"method": "r²SCAN", "program": "dft", "energy_above_hull_meV_per_atom": 42, "magnetic_order": "ferromagnetic", "kind_of_order_is_decided_in_this_method": false}, "notes_on_the_results": {"notes": ["The anisotropy is not settled, since the spins' response to spin–orbit coupling could not be solved.", "The remaining notes are on the crystal's structure and ground state.", "The magnetic order is undecided, since the lowest states are too close to rank with confidence."]}, "run_times": {"this_calculation": ["r²SCAN single point with force-theorem magnetic anisotropy, stopped by an error (16 atoms, 98 k-points, spin-polarised): 51 s on 16 vCPUs (AMD EPYC)."]}}